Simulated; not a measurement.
{"series": "On LaCl₃(10-10), one La atom takes one acac after another", "what_changes": "their number", "about": "These values are gathered from the members' own records, and the series may have further members that aren't given here. A pair of members is compared in the methods that have both. The methods disagree on it if two put it in opposite orders, each by more than any stated margin, and it's otherwise too close to tell if one is within that margin. Signs are counted likewise. A percentage is null where the mean size is within the margin. Agreement between methods doesn't show that they're right.", "quantities": [{"quantity": "the energy to take up the last ligand from its acid, in eV", "methods_and_checks": ["A model of a step in thermal atomic layer etching. Materials and reagents are varied systematically, so this pair needn't be a known or workable etch. Each value is the energy of its equation's right side less the left, so a large positive one is a very unfavourable step. What isn't in square brackets is a gas. Each gas is the one written molecule, though some would condense or form dimers, as those of Al and Ga do strongly. Plane-wave PAW DFT, with no zero-point terms. Learned potentials proposed the structures, r²SCAN+rVV10 converged them, and any other method is a single point on those. RPBE has no dispersion term, so can put a state that dispersion binds, as it does a large adsorbed molecule, far too high. This sort missed our check against the temperatures at which chlorosilanes and TiCl₄ begin to etch fluoride powders, which tests only an order. Over 17 cases, the energy of an atom's whole removal from one flat face in r²SCAN+rVV10 put 28 of 38 like pairs (74%) in the measured order, where the mark was 75% and chance gives 50%. Those cases rest on seven slabs, and no other ligand or sort of surface was tested. With two or more ligands on the atom, one search alone can miss a far lower form. "], "members": [{"member": "1", "note": "[surface] + Hacac → [La with 1 acac] + HCl. acac is acetylacetonate.", "r²SCAN+rVV10": -0.24, "HSE06-D3(BJ)": -0.27, "rev-vdW-DF2": -0.22, "RPBE": 0.28, "ωB97M-V": -0.31}, {"member": "2", "note": "[La with 1 acac] + Hacac → [La with 2 acac] + HCl. acac is acetylacetonate.", "r²SCAN+rVV10": -0.23, "HSE06-D3(BJ)": -0.17, "rev-vdW-DF2": -0.2, "RPBE": 0.41, "ωB97M-V": -0.35}, {"member": "3", "note": "[La with 2 acac] + Hacac → [La with 3 acac] + HCl. acac is acetylacetonate.", "r²SCAN+rVV10": 0.24, "HSE06-D3(BJ)": 0.3, "rev-vdW-DF2": 0.26, "RPBE": 1.18, "ωB97M-V": 0.09}], "agreement": {"margin": 0.03, "all methods but RPBE": {"on_each_member's_sign": {"agree": 3, "disagree": 0}, "on_each_pair's_order": {"agree": 2, "disagree": 1}}, "all methods": {"on_each_member's_sign": {"agree": 1, "disagree": 2}, "on_each_pair's_order": {"agree": 2, "disagree": 1}}, "HSE06-D3(BJ) against r²SCAN+rVV10": {"on_each_member's_sign": {"agree": 3, "disagree": 0}, "on_each_pair's_order": {"agree": 2, "disagree": 0, "too_close_to_tell": 1}, "mean_difference": 0.03, "mean_absolute_difference_as_percent_of_the_mean_size": 21.1, "mean_absolute_difference_in_changes_between_members_as_percent_of_their_mean_size": 18.8}, "rev-vdW-DF2 against r²SCAN+rVV10": {"on_each_member's_sign": {"agree": 3, "disagree": 0}, "on_each_pair's_order": {"agree": 2, "disagree": 0, "too_close_to_tell": 1}, "mean_difference": 0.0233, "mean_absolute_difference_as_percent_of_the_mean_size": 9.9, "mean_absolute_difference_in_changes_between_members_as_percent_of_their_mean_size": 2.1}, "ωB97M-V against r²SCAN+rVV10": {"on_each_member's_sign": {"agree": 3, "disagree": 0}, "on_each_pair's_order": {"agree": 2, "disagree": 0, "too_close_to_tell": 1}, "mean_difference": -0.113, "mean_absolute_difference_as_percent_of_the_mean_size": 47.9, "mean_absolute_difference_in_changes_between_members_as_percent_of_their_mean_size": 16.7}, "RPBE against r²SCAN+rVV10": {"on_each_member's_sign": {"agree": 1, "disagree": 2}, "on_each_pair's_order": {"agree": 2, "disagree": 0, "too_close_to_tell": 1}, "mean_difference": 0.7, "mean_absolute_difference_as_percent_of_the_mean_size": 295.8, "mean_absolute_difference_in_changes_between_members_as_percent_of_their_mean_size": 87.5}}}, {"quantity": "the energy for the atom to leave with its ligands, in eV", "methods_and_checks": ["A model of a step in thermal atomic layer etching. Materials and reagents are varied systematically, so this pair needn't be a known or workable etch. Each value is the energy of its equation's right side less the left, so a large positive one is a very unfavourable step. What isn't in square brackets is a gas. Each gas is the one written molecule, though some would condense or form dimers, as those of Al and Ga do strongly. Plane-wave PAW DFT, with no zero-point terms. Learned potentials proposed the structures, r²SCAN+rVV10 converged them, and any other method is a single point on those. RPBE has no dispersion term, so can put a state that dispersion binds, as it does a large adsorbed molecule, far too high. This sort missed our check against the temperatures at which chlorosilanes and TiCl₄ begin to etch fluoride powders, which tests only an order. Over 17 cases, the energy of an atom's whole removal from one flat face in r²SCAN+rVV10 put 28 of 38 like pairs (74%) in the measured order, where the mark was 75% and chance gives 50%. Those cases rest on seven slabs, and no other ligand or sort of surface was tested. With two or more ligands on the atom, one search alone can miss a far lower form. "], "members": [{"member": "1", "note": "[La with 1 acac] → [vacancy] + LaCl₂(acac).", "r²SCAN+rVV10": 4.57, "HSE06-D3(BJ)": 4.75, "rev-vdW-DF2": 4.13, "RPBE": 1.47, "ωB97M-V": 5.01}, {"member": "2", "note": "[La with 2 acac] → [vacancy] + LaCl(acac)₂.", "r²SCAN+rVV10": 4.57, "HSE06-D3(BJ)": 4.72, "rev-vdW-DF2": 4.1, "RPBE": 0.99, "ωB97M-V": 5.04}, {"member": "3", "note": "[La with 3 acac] → [vacancy] + La(acac)₃.", "r²SCAN+rVV10": 4.37, "HSE06-D3(BJ)": 4.48, "rev-vdW-DF2": 3.88, "RPBE": -0.01, "ωB97M-V": 4.89}], "agreement": {"margin": 0.03, "all methods but RPBE": {"on_each_member's_sign": {"agree": 3, "disagree": 0}, "on_each_pair's_order": {"agree": 2, "disagree": 0, "too_close_to_tell": 1}}, "all methods": {"on_each_member's_sign": {"agree": 2, "disagree": 0, "too_close_to_tell": 1}, "on_each_pair's_order": {"agree": 2, "disagree": 0, "too_close_to_tell": 1}}, "HSE06-D3(BJ) against r²SCAN+rVV10": {"on_each_member's_sign": {"agree": 3, "disagree": 0}, "on_each_pair's_order": {"agree": 2, "disagree": 0, "too_close_to_tell": 1}, "mean_difference": 0.147, "mean_absolute_difference_as_percent_of_the_mean_size": 3.3, "mean_absolute_difference_in_changes_between_members_as_percent_of_their_mean_size": 35.0}, "rev-vdW-DF2 against r²SCAN+rVV10": {"on_each_member's_sign": {"agree": 3, "disagree": 0}, "on_each_pair's_order": {"agree": 2, "disagree": 0, "too_close_to_tell": 1}, "mean_difference": -0.467, "mean_absolute_difference_as_percent_of_the_mean_size": 10.4, "mean_absolute_difference_in_changes_between_members_as_percent_of_their_mean_size": 25.0}, "ωB97M-V against r²SCAN+rVV10": {"on_each_member's_sign": {"agree": 3, "disagree": 0}, "on_each_pair's_order": {"agree": 2, "disagree": 0, "too_close_to_tell": 1}, "mean_difference": 0.477, "mean_absolute_difference_as_percent_of_the_mean_size": 10.6, "mean_absolute_difference_in_changes_between_members_as_percent_of_their_mean_size": 40.0}, "RPBE against r²SCAN+rVV10": {"on_each_member's_sign": {"agree": 2, "disagree": 0, "too_close_to_tell": 1}, "on_each_pair's_order": {"agree": 2, "disagree": 0, "too_close_to_tell": 1}, "mean_difference": -3.69, "mean_absolute_difference_as_percent_of_the_mean_size": 81.9, "mean_absolute_difference_in_changes_between_members_as_percent_of_their_mean_size": 640.0}}}, {"quantity": "the energy of the whole removal from this site, in eV", "methods_and_checks": ["A model of a step in thermal atomic layer etching. Materials and reagents are varied systematically, so this pair needn't be a known or workable etch. Each value is the energy of its equation's right side less the left, so a large positive one is a very unfavourable step. What isn't in square brackets is a gas. Each gas is the one written molecule, though some would condense or form dimers, as those of Al and Ga do strongly. Plane-wave PAW DFT, with no zero-point terms. Learned potentials proposed the structures, r²SCAN+rVV10 converged them, and any other method is a single point on those. RPBE has no dispersion term, so can put a state that dispersion binds, as it does a large adsorbed molecule, far too high. This sort missed our check against the temperatures at which chlorosilanes and TiCl₄ begin to etch fluoride powders, which tests only an order. Over 17 cases, the energy of an atom's whole removal from one flat face in r²SCAN+rVV10 put 28 of 38 like pairs (74%) in the measured order, where the mark was 75% and chance gives 50%. Those cases rest on seven slabs, and no other ligand or sort of surface was tested. With two or more ligands on the atom, one search alone can miss a far lower form. "], "members": [{"member": "1", "note": "[surface] + Hacac → [vacancy] + LaCl₂(acac) + HCl.", "r²SCAN+rVV10": 4.32, "HSE06-D3(BJ)": 4.48, "rev-vdW-DF2": 3.9, "RPBE": 1.75, "ωB97M-V": 4.7}, {"member": "2", "note": "[surface] + 2 Hacac → [vacancy] + LaCl(acac)₂ + 2 HCl.", "r²SCAN+rVV10": 4.09, "HSE06-D3(BJ)": 4.27, "rev-vdW-DF2": 3.68, "RPBE": 1.68, "ωB97M-V": 4.37}, {"member": "3", "note": "[surface] + 3 Hacac → [vacancy] + La(acac)₃ + 3 HCl.", "r²SCAN+rVV10": 4.14, "HSE06-D3(BJ)": 4.34, "rev-vdW-DF2": 3.72, "RPBE": 1.86, "ωB97M-V": 4.31}], "agreement": {"margin": 0.03, "all methods but RPBE": {"on_each_member's_sign": {"agree": 3, "disagree": 0}, "on_each_pair's_order": {"agree": 2, "disagree": 1}}, "all methods": {"on_each_member's_sign": {"agree": 3, "disagree": 0}, "on_each_pair's_order": {"agree": 1, "disagree": 2}}, "HSE06-D3(BJ) against r²SCAN+rVV10": {"on_each_member's_sign": {"agree": 3, "disagree": 0}, "on_each_pair's_order": {"agree": 3, "disagree": 0}, "mean_difference": 0.18, "mean_absolute_difference_as_percent_of_the_mean_size": 4.3, "mean_absolute_difference_in_changes_between_members_as_percent_of_their_mean_size": 17.4}, "rev-vdW-DF2 against r²SCAN+rVV10": {"on_each_member's_sign": {"agree": 3, "disagree": 0}, "on_each_pair's_order": {"agree": 3, "disagree": 0}, "mean_difference": -0.417, "mean_absolute_difference_as_percent_of_the_mean_size": 10.0, "mean_absolute_difference_in_changes_between_members_as_percent_of_their_mean_size": 4.3}, "ωB97M-V against r²SCAN+rVV10": {"on_each_member's_sign": {"agree": 3, "disagree": 0}, "on_each_pair's_order": {"agree": 2, "disagree": 1}, "mean_difference": 0.277, "mean_absolute_difference_as_percent_of_the_mean_size": 6.6, "mean_absolute_difference_in_changes_between_members_as_percent_of_their_mean_size": 91.3}, "RPBE against r²SCAN+rVV10": {"on_each_member's_sign": {"agree": 3, "disagree": 0}, "on_each_pair's_order": {"agree": 2, "disagree": 1}, "mean_difference": -2.42, "mean_absolute_difference_as_percent_of_the_mean_size": 57.8, "mean_absolute_difference_in_changes_between_members_as_percent_of_their_mean_size": 126.1}}}, {"quantity": "the energy of the whole removal from the bulk crystal, in eV", "methods_and_checks": ["A model of a step in thermal atomic layer etching. Materials and reagents are varied systematically, so this pair needn't be a known or workable etch. Each value is the energy of its equation's right side less the left, so a large positive one is a very unfavourable step. What isn't in square brackets is a gas. Each gas is the one written molecule, though some would condense or form dimers, as those of Al and Ga do strongly. Plane-wave PAW DFT, with no zero-point terms. Learned potentials proposed the structures, r²SCAN+rVV10 converged them, and any other method is a single point on those. RPBE has no dispersion term, so can put a state that dispersion binds, as it does a large adsorbed molecule, far too high. This sort missed our check against the temperatures at which chlorosilanes and TiCl₄ begin to etch fluoride powders, which tests only an order. Over 17 cases, the energy of an atom's whole removal from one flat face in r²SCAN+rVV10 put 28 of 38 like pairs (74%) in the measured order, where the mark was 75% and chance gives 50%. Those cases rest on seven slabs, and no other ligand or sort of surface was tested. With two or more ligands on the atom, one search alone can miss a far lower form. "], "members": [{"member": "1", "note": "[La's share of the crystal] + Hacac → LaCl₂(acac) + HCl.", "r²SCAN+rVV10": 2.88, "HSE06-D3(BJ)": 3.03, "rev-vdW-DF2": 2.58, "RPBE": 1.04, "ωB97M-V": 3.06}, {"member": "2", "note": "[La's share of the crystal] + 2 Hacac → LaCl(acac)₂ + 2 HCl.", "r²SCAN+rVV10": 2.66, "HSE06-D3(BJ)": 2.82, "rev-vdW-DF2": 2.36, "RPBE": 0.97, "ωB97M-V": 2.73}, {"member": "3", "note": "[La's share of the crystal] + 3 Hacac → La(acac)₃ + 3 HCl.", "r²SCAN+rVV10": 2.7, "HSE06-D3(BJ)": 2.89, "rev-vdW-DF2": 2.4, "RPBE": 1.15, "ωB97M-V": 2.67}], "agreement": {"margin": 0.03, "all methods but RPBE": {"on_each_member's_sign": {"agree": 3, "disagree": 0}, "on_each_pair's_order": {"agree": 2, "disagree": 1}}, "all methods": {"on_each_member's_sign": {"agree": 3, "disagree": 0}, "on_each_pair's_order": {"agree": 1, "disagree": 2}}, "HSE06-D3(BJ) against r²SCAN+rVV10": {"on_each_member's_sign": {"agree": 3, "disagree": 0}, "on_each_pair's_order": {"agree": 3, "disagree": 0}, "mean_difference": 0.167, "mean_absolute_difference_as_percent_of_the_mean_size": 6.1, "mean_absolute_difference_in_changes_between_members_as_percent_of_their_mean_size": 18.2}, "rev-vdW-DF2 against r²SCAN+rVV10": {"on_each_member's_sign": {"agree": 3, "disagree": 0}, "on_each_pair's_order": {"agree": 3, "disagree": 0}, "mean_difference": -0.3, "mean_absolute_difference_as_percent_of_the_mean_size": 10.9, "mean_absolute_difference_in_changes_between_members_as_percent_of_their_mean_size": 0.0}, "ωB97M-V against r²SCAN+rVV10": {"on_each_member's_sign": {"agree": 3, "disagree": 0}, "on_each_pair's_order": {"agree": 2, "disagree": 1}, "mean_difference": 0.0733, "mean_absolute_difference_as_percent_of_the_mean_size": 3.4, "mean_absolute_difference_in_changes_between_members_as_percent_of_their_mean_size": 95.5}, "RPBE against r²SCAN+rVV10": {"on_each_member's_sign": {"agree": 3, "disagree": 0}, "on_each_pair's_order": {"agree": 2, "disagree": 1}, "mean_difference": -1.69, "mean_absolute_difference_as_percent_of_the_mean_size": 61.7, "mean_absolute_difference_in_changes_between_members_as_percent_of_their_mean_size": 131.8}}}]}